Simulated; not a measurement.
{"formula": "Nb6GaSn", "space_group": "Pm-3", "property": "magnetic ordering temperature, exchange couplings and magnons", "method": {"name": "r²SCAN linear response, with a classical Monte Carlo", "program": "The DFT code and UppASD 6.0.2"}, "notes": ["The spins are turned slightly, with all the electrons free to relax, and the energy is mapped on E = −Σ J e·e over pairs of unit vectors, so a positive J favours parallel spins.", "The Curie–Weiss temperature is much rougher than an ordering temperature, and can have the wrong sign where couplings compete.", "A coupling's neighbours are the number of such pairs that an atom of its first site has, on average.", "The values leave out spin–orbit coupling."], "caution": "Some of these results are doubtful; see the notes after them.", "values": {"curie_temperature_K": 60, "mean_field_temperature_K": 65, "curie_weiss_temperature_K": 65, "model_keeps_the_order": true, "magnon_bandwidth_meV": 156, "mean_spins_with_what_they_induce_μB": {"Nb": 0.28}, "chief_couplings": [{"pair": "Nb–Nb", "distance_Å": 2.55, "neighbours": 1, "J_meV": -0.69}, {"pair": "Nb–Nb", "distance_Å": 2.69, "neighbours": 1, "J_meV": -1.45}, {"pair": "Nb–Nb", "distance_Å": 3.21, "neighbours": 8, "J_meV": 0.03}, {"pair": "Nb–Nb", "distance_Å": 4.86, "neighbours": 8, "J_meV": 0.52}, {"pair": "Nb–Nb", "distance_Å": 4.94, "neighbours": 8, "J_meV": 0.28}, {"pair": "Nb–Nb", "distance_Å": 5.24, "neighbours": 2, "J_meV": 1.13}, {"pair": "Nb–Nb", "distance_Å": 5.24, "neighbours": 4, "J_meV": 0.2}, {"pair": "Nb–Nb", "distance_Å": 6.14, "neighbours": 8, "J_meV": 0.22}, {"pair": "Nb–Nb", "distance_Å": 7.78, "neighbours": 1, "J_meV": 0.56}]}, "structure": {"cell": {"a": 5.236}, "sites": [["Nb", "6f", 0.243, 0, 0.5], ["Ga", "1a", 0, 0, 0], ["Sn", "1b", 0.5, 0.5, 0.5]], "relaxed_in": "r²SCAN", "starting_structure": "a calculated one from the Materials Project"}, "ground_state": {"method": "r²SCAN", "program": "dft", "energy_above_hull_meV_per_atom": 38, "magnetic_order": "ferromagnetic", "kind_of_order_is_decided_in_this_method": false}, "notes_on_the_results": {"notes": ["No d or f shell in it has a moment of over 0.25 μB, so the model takes the atoms with the largest moments for its spins. Such moments needn't act as rigid spins, so its temperatures may be far off.", "In this calculation it is a metal.", "All of one atom's couplings add up to: Nb +16.7 meV. The model fades them out between 12 and 24 Å, and each sum is of the faded ones, though the chief couplings are given whole. Couplings that aren't listed change these sums markedly.", "In the model this order is stable against every small turn, so no spiral, canting or other order lies lower.", "Moments this small change their size as they turn, which the model leaves out, so the temperatures may be wrong by a factor of two or more.", "The magnons are from linear spin-wave theory without anisotropy, and the stiffness D of ħω = Dq² is 667 meV Å². That is an exchange stiffness A of 3.2 pJ/m. But the long waves depend too much on distant couplings for that to be given as a value. The higher magnons would be broadened by the electrons' spin flips. The model holds these small moments at a fixed size, so its magnons may be far off.", "The response is on a k-mesh of 686 points, with a smearing of 0.1 eV.", "A metal's distant couplings converge slowly. In our test on 142 metals of up to 16 atoms, by the force theorem, a k-mesh 1.5 times as fine, with the couplings faded out by 36 Å, changed the mean-field temperature by a median 1%. It changed those stiffnesses and magnon speeds that we would give as values by a median 3%, and one in ten by over 14%, and it reversed the order's stability against small turns in 9 of the metals.", "The remaining notes are on the crystal's structure and ground state.", "The magnetic order is undecided, since the lowest states are too close to rank with confidence. DFT often gives a metal weak moments that the real one lacks, so this one's may not be real."]}, "run_times": {"this_property": ["r²SCAN single point (8 atoms, 5×5×5 k-mesh, spin-polarised, light settings): 8 s on 4 vCPUs (Intel Xeon).", "r²SCAN single point with exchange couplings (8 atoms, 686 k-points, spin-polarised): 6.4 min on 8 vCPUs (Intel Xeon).", "UppASD, classical Heisenberg Monte Carlo temperature scan with the model's ground state and spin waves (6 spins and 7,362 couplings per cell, supercells of some thousands of spins): 5.9 min on 4 vCPUs (AMD EPYC).", "Together these used 75 vCPU-minutes."]}}